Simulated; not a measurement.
{"formula": "Ga2SnTe4", "space_group": "Cccm", "property": "electric field gradients and quadrupole couplings", "method": {"name": "r²SCAN+rVV10", "program": "dft", "known_error": "In our tests on 74 crystals, 83 quadrupole couplings of various elements lay typically 10% from the measured ones, and within 25% four times in five, though small ones can be far off."}, "notes": ["The gradients are for atoms at rest. Vzz is the tensor's principal value of largest size. A coupling is the size of eQVzz/h, for the isotope's tabulated quadrupole moment Q (Stone, IAEA, INDC(NDS)-0833, 2021). A site's number counts its element's sites in the structure's order.", "Spin–orbit coupling is left out, which can move the gradients at and beside Sn and Te. In our tests it moved some heavy elements' by next to nothing, and Bi's in Bi₂Se₃ by over half.", "The remaining notes are on the crystal's structure and ground state.", "Without spin–orbit coupling, a narrow gap in r²SCAN+rVV10 of a compound of Sb, Te, Hg or Tl can be too wide as well as too narrow.", "With spin–orbit coupling a gap in r²SCAN+rVV10 is usually too narrow, so it needn't be nearer the real one than the gap without."], "caution": "Some of these results are doubtful; see the notes after them.", "values": {"sites": {"Ga": {"Vzz_1e21_V_per_m2": 0.94, "asymmetry": 0.9, "Vzz_axis": "towards a neighbouring Te", "isotope": "69Ga", "quadrupole_coupling_size_MHz": 3.87, "highest_NQR_line_MHz": 2.18}, "Sn": {"Vzz_1e21_V_per_m2": 2.93, "asymmetry": 0.98}, "Te1": {"Vzz_1e21_V_per_m2": -22.9, "asymmetry": 0.68}, "Te2": {"Vzz_1e21_V_per_m2": -21.1, "asymmetry": 0.93}}}, "structure": {"cell": {"a": 6.729, "b": 11.336, "c": 11.363}, "sites": [["Ga", "8l", 0.0017, 0.26, 0], ["Sn", "4a", 0, 0, 0.25], ["Te", "8k", 0.25, 0.25, 0.1794], ["Te", "8l", 0.2345, 0.9284, 0]], "relaxed_in": "r²SCAN+rVV10", "starting_structure": "a calculated one from the Alexandria database"}, "ground_state": {"method": "r²SCAN+rVV10", "program": "dft", "energy_above_hull_meV_per_atom": 43, "magnetic_order": "none"}, "notes_on_the_results": {"notes": ["By Löwdin's projections, Ga's p orbital along the axis of Vzz holds 0.62 electrons, and the two across it 0.63 each on average. These counts move charge from anions to cations, so they compare only between sites with like neighbours, and to about 0.03 electron. In our tests an imbalance of under 0.2 electron followed the gradient poorly.", "Where the asymmetry is near 1, Vzz's sign and axis say little."]}, "run_times": {"this_property": ["r²SCAN+rVV10 single point with electric field gradients (14 atoms, 108 k-points): 13 s on 16 vCPUs (AMD EPYC).", "r²SCAN+rVV10 single point (14 atoms, 108 k-points): 18 s on 16 vCPUs (AMD EPYC).", "Together these used 8.3 vCPU-minutes."]}}